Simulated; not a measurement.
{"material": "amorphous SiO₂/largely crystalline HfO₂ with an oxide layer of 75% Zr and 25% Ta", "family": "dipole layers between amorphous silica and largely crystalline hafnia", "design": {"dopant": "Zr", "codopant": "Ta", "share": 25}, "added_cations_1e14_per_cm2": {"Ta": 1.81, "Zr": 5.44}, "method": "Learned potentials made this structure. NEP89 quenched the two films, and PET-MAD relaxed them, and then, with every mass set to 25 u, melted the middle of the stack at 5000 K, held it at 3200 K for 4.5 ps, cooled it to 1400 K in 9 ps and then to 100 K, and relaxed it. r²SCAN at 500 eV (PAW, Γ point, dipole correction) then relaxed it for up to 12 steps, towards 0.12 eV/Å. Atoms tagged 0 stayed where the potentials put them, and those tagged 2 moved as one body. The undoped stacks' and crystalline oxides' values were calculated beforehand in the DFT code, with the same PAW files. A threshold shift is the vacuum step of a blank, which is the same stack with a layer of HfO₂, less this stack's.", "check_against_measurements": "This method missed its check: for six elements, differences between mean shifts were 0.32 V off, where 0.25 was allowed and predicting no change gives 0.44. That supports a large change's direction, and not its size. The other quantities are unchecked. No measured shift was compared for Zr.", "limits": "There is no silicon channel, gate metal or fixed charge, and the layer was put at the interface by hand. The potentials have no explicit long-range electrostatics. PET-MAD's energies favour large dipoles more than r²SCAN's do, so it probably exaggerates differences between layers. The slab's free faces can set its gap. The melt's height is fixed by an assumed volume for each oxide, which the added thickness mostly repeats.", "note": "This is one small glass. Its step scatters from glass to glass by 0.6 to 1.2 V, depending on the layer, so only the mean of many is a prediction. A state's shares are as the DFT code divides it among the atoms, and another division would give other shares.", "zero_of_the_shifts": "The blank only adds HfO₂ to HfO₂, which should shift nothing, yet its vacuum step lies 0.26 ± 0.05 V from that of the stack with no layer, for an unknown cause. So the zero of these shifts is unsure by about that much, and those from the blank were mostly more negative than the measured ones. This layer's mean shift is negative from the blank and positive from the stack with no layer, so the calculation doesn't show which way it moves a threshold.", "threshold_shift_of_all_cells_V": {"mean": -0.126, "standard_error": 0.059, "cells": 127, "mean_from_the_stack_with_no_layer": 0.139}, "r2SCAN": {"vacuum_step_hafnia_less_silica_eV": -0.662, "slab_gap_eV": 4.222, "highest_filled_state_shares": {"Si": 0.01, "O": 0.96, "Hf": 0.01, "Zr": 0.02, "Ta": 0.0}, "lowest_empty_state_shares": {"Si": 0.01, "O": 0.38, "Hf": 0.11, "Zr": 0.03, "Ta": 0.47}, "threshold_shift_V": -0.189, "largest_force_left_eV_per_angstrom": 0.089, "dopants": {"Ta": {"effective_coordination_number": 4.46, "oxygen_bond_angstrom": 1.913, "share_of_its_oxygens_on_Si": 0.2, "share_of_its_oxygens_on_Hf": 0.6}, "Zr": {"effective_coordination_number": 5.11, "oxygen_bond_angstrom": 2.072, "share_of_its_oxygens_on_Si": 0.2, "share_of_its_oxygens_on_Hf": 0.64}}, "Si_O_Si_bridges": 44, "oxygens_on_one_Si": 8, "O_O_bonds": 0}, "structure_from_the_learned_potentials": {"cell_angstrom": [10.5, 10.5, 29.0], "elements": "Si O Si O O O O O O Si O O O O Si Si O Si O Si O O O O Si O Si Si O O Si O O Si Si Si O O O Si O Si O O O Si Si Si Si O O O O O O O O O O O Si Si O O Si O O Si O O O O O O O Hf Hf O O Hf O O O Hf O O Hf O Hf O O Hf O Hf O O Hf Hf O O Hf O O Hf O O O O Hf Hf Hf O O O O O Hf O Hf O O O O O O O O Hf Hf O O O Hf Hf Hf O O O O O O Hf Hf O O O Zr Zr Zr O O Zr Ta O O O O O O O O Zr Ta O O O O O Zr", "tags": "0001010000110101000111100111100111110110010100100001100100011101111000111121211111212121212121111122121121212222111221222221121112212212122212221111111111111111111111111", "positions_angstrom": [[9.522, 5.212, 6.253], [1.116, 10.161, 7.464], [8.882, 2.516, 6.246], [1.303, 10.062, 11.308], [2.77, 6.05, 5.421], [6.213, 1.141, 12.916], [8.828, 3.955, 5.469], [6.67, 3.954, 8.819], [2.35, 8.626, 5.539], [1.227, 9.735, 5.874], [10.318, 8.449, 12.67], [8.667, 4.336, 12.73], [7.623, 1.512, 5.979], [4.487, 8.106, 10.109], [9.323, 7.994, 6.193], [3.388, 4.438, 8.98], [2.025, 3.406, 5.158], [4.542, 7.228, 8.704], [2.175, 1.933, 7.209], [2.647, 0.32, 10.896], [7.251, 10.465, 10.62], [0.88, 1.865, 9.439], [2.604, 1.9, 11.428], [5.944, 7.46, 7.885], [6.15, 8.318, 6.505], [3.879, 10.116, 11.699], [9.5, 9.258, 13.858], [9.828, 8.234, 9.241], [2.864, 0.294, 9.294], [8.635, 5.38, 7.621], [1.447, 2.0, 5.752], [5.912, 9.282, 15.032], [5.978, 2.217, 10.72], [4.785, 8.309, 14.528], [9.184, 3.51, 11.496], [1.457, 2.863, 10.6], [1.71, 0.561, 5.031], [4.212, 3.084, 9.18], [4.854, 7.987, 12.904], [3.375, 7.465, 5.989], [9.518, 6.581, 5.411], [7.05, 1.296, 11.534], [7.717, 8.217, 6.085], [4.296, 5.73, 9.299], [3.365, 7.484, 7.614], [2.111, 4.739, 6.134], [0.966, 8.481, 11.559], [8.258, 4.146, 8.596], [6.875, 0.624, 7.145], [3.033, 4.495, 7.43], [9.944, 7.774, 7.699], [6.75, 5.163, 14.574], [0.303, 3.259, 11.622], [5.924, 9.937, 6.598], [8.842, 2.826, 7.844], [9.868, 9.869, 9.581], [4.935, 7.755, 5.534], [0.576, 4.932, 6.633], [10.242, 9.147, 5.505], [0.436, 7.633, 10.245], [8.228, 9.862, 9.51], [5.748, 2.69, 9.202], [5.98, 1.523, 8.138], [8.202, 8.205, 9.574], [3.958, 8.428, 11.625], [8.947, 4.244, 10.053], [9.075, 8.117, 14.923], [1.67, 0.915, 8.361], [10.326, 1.927, 5.874], [8.086, 10.448, 7.991], [2.129, 4.205, 9.989], [2.448, 7.852, 11.845], [6.789, 3.996, 18.288], [10.123, 1.359, 18.143], [1.448, 4.668, 23.965], [1.452, 10.391, 18.519], [8.453, 6.113, 22.434], [0.992, 8.307, 16.081], [8.178, 8.901, 19.63], [10.189, 7.87, 19.8], [10.434, 3.048, 15.184], [4.924, 8.824, 19.741], [6.696, 2.277, 21.959], [10.192, 2.601, 19.815], [1.441, 2.224, 23.902], [6.798, 1.124, 18.327], [3.196, 3.52, 23.541], [1.42, 6.343, 20.171], [6.698, 3.527, 23.545], [1.657, 3.602, 19.806], [4.951, 9.918, 23.961], [3.273, 2.28, 19.915], [10.195, 7.52, 21.944], [3.26, 7.756, 19.784], [8.567, 1.122, 20.273], [3.319, 6.364, 18.14], [8.471, 0.058, 18.481], [10.012, 6.809, 16.016], [6.701, 10.247, 22.148], [8.454, 9.925, 23.959], [8.423, 5.158, 18.602], [3.201, 4.991, 22.149], [2.17, 3.575, 16.966], [6.551, 7.756, 19.906], [10.197, 10.246, 22.137], [6.676, 6.559, 18.297], [3.196, 2.27, 21.953], [10.187, 6.626, 18.21], [4.951, 0.861, 22.439], [10.201, 8.774, 23.527], [1.448, 0.858, 22.426], [10.19, 2.274, 21.947], [4.636, 3.654, 19.484], [4.883, 3.736, 13.349], [8.506, 6.414, 20.278], [8.449, 2.232, 23.911], [4.951, 6.109, 22.438], [3.042, 5.363, 14.293], [3.202, 8.772, 23.531], [6.711, 7.525, 21.952], [3.204, 7.518, 21.949], [3.203, 10.243, 22.141], [4.945, 4.67, 23.969], [3.229, 1.142, 18.282], [8.393, 0.058, 16.396], [1.45, 7.477, 23.897], [10.238, 9.336, 18.352], [1.534, 4.354, 15.103], [1.382, 5.119, 18.478], [8.46, 7.481, 23.909], [6.7, 4.998, 22.155], [1.387, 1.082, 20.225], [8.449, 0.865, 22.433], [1.45, 6.104, 22.43], [5.146, 5.204, 18.342], [4.944, 2.227, 23.915], [8.449, 3.634, 20.07], [4.956, 7.478, 23.907], [8.45, 4.675, 23.966], [10.2, 4.992, 22.145], [4.923, 6.276, 20.269], [6.706, 8.775, 23.537], [10.196, 3.521, 23.537], [1.452, 9.918, 23.952], [2.591, 2.57, 14.453], [8.478, 2.037, 11.517], [3.114, 1.865, 16.372], [4.231, 1.984, 13.339], [6.996, 0.46, 14.841], [4.979, 1.268, 20.421], [10.388, 5.493, 14.562], [6.636, 2.445, 19.737], [2.645, 7.69, 16.4], [8.142, 10.051, 13.451], [4.802, 1.357, 15.156], [3.288, 8.813, 14.955], [4.744, 6.941, 15.469], [8.631, 5.38, 16.514], [1.517, 0.679, 16.49], [2.856, 8.853, 17.869], [1.553, 8.894, 20.025], [10.066, 1.214, 15.839], [4.914, 5.048, 14.814], [1.507, 5.951, 16.487], [8.04, 2.257, 15.05], [4.72, 4.288, 16.484], [10.173, 4.085, 18.348], [10.458, 10.456, 14.393], [8.574, 4.204, 14.73]]}, "structure_after_r2SCAN": {"cell_angstrom": [10.5, 10.5, 29.0], "elements": "Si O Si O O O O O O Si O O O O Si Si O Si O Si O O O O Si O Si Si O O Si O O Si Si Si O O O Si O Si O O O Si Si Si Si O O O O O O O O O O O Si Si O O Si O O Si O O O O O O O Hf Hf O O Hf O O O Hf O O Hf O Hf O O Hf O Hf O O Hf Hf O O Hf O O Hf O O O O Hf Hf Hf O O O O O Hf O Hf O O O O O O O O Hf Hf O O O Hf Hf Hf O O O O O O Hf Hf O O O Zr Zr Zr O O Zr Ta O O O O O O O O Zr Ta O O O O O Zr", "tags": "0001010000110101000111100111100111110110010100100001100100011101111000111121211111212121212121111122121121212222111221222221121112212212122212221111111111111111111111111", "positions_angstrom": [[9.522, 5.212, 6.253], [1.116, 10.161, 7.464], [8.882, 2.516, 6.246], [1.399, 10.034, 11.258], [2.77, 6.05, 5.421], [6.407, 1.078, 12.862], [8.828, 3.955, 5.469], [6.67, 3.954, 8.819], [2.35, 8.626, 5.539], [1.227, 9.735, 5.874], [10.423, 8.36, 12.567], [8.699, 4.298, 12.638], [7.623, 1.512, 5.979], [4.531, 8.161, 10.051], [9.323, 7.994, 6.193], [3.394, 4.447, 8.978], [2.025, 3.406, 5.158], [4.542, 7.228, 8.704], [2.175, 1.933, 7.209], [2.72, 0.323, 10.853], [7.279, 10.413, 10.57], [0.886, 1.859, 9.433], [2.666, 1.9, 11.363], [5.944, 7.46, 7.885], [6.15, 8.318, 6.505], [3.976, 10.155, 11.658], [9.67, 9.21, 13.768], [9.901, 8.223, 9.243], [2.905, 0.306, 9.249], [8.635, 5.38, 7.621], [1.447, 2.0, 5.752], [6.181, 9.212, 14.963], [5.991, 2.159, 10.707], [5.055, 8.271, 14.407], [9.253, 3.489, 11.42], [1.498, 2.851, 10.581], [1.71, 0.561, 5.031], [4.224, 3.1, 9.188], [5.084, 8.008, 12.769], [3.375, 7.465, 5.989], [9.518, 6.581, 5.411], [7.148, 1.26, 11.451], [7.717, 8.217, 6.085], [4.29, 5.744, 9.313], [3.365, 7.484, 7.614], [2.111, 4.739, 6.134], [1.1, 8.446, 11.504], [8.258, 4.146, 8.596], [6.875, 0.624, 7.145], [3.033, 4.495, 7.43], [9.944, 7.774, 7.699], [6.996, 5.178, 14.472], [0.36, 3.237, 11.617], [5.924, 9.937, 6.598], [8.842, 2.826, 7.844], [9.912, 9.862, 9.558], [4.935, 7.755, 5.534], [0.576, 4.932, 6.633], [10.242, 9.147, 5.505], [0.587, 7.636, 10.156], [8.274, 9.818, 9.483], [5.752, 2.686, 9.204], [5.98, 1.523, 8.138], [8.279, 8.167, 9.587], [4.082, 8.463, 11.588], [9.016, 4.266, 10.007], [9.274, 8.073, 14.846], [1.67, 0.915, 8.361], [10.326, 1.927, 5.874], [8.086, 10.448, 7.991], [2.131, 4.21, 9.971], [2.589, 7.858, 11.839], [7.085, 3.922, 18.088], [10.418, 1.296, 17.935], [1.769, 4.589, 23.752], [1.76, 10.312, 18.313], [8.774, 6.034, 22.222], [1.261, 8.255, 15.881], [8.477, 8.819, 19.421], [10.49, 7.806, 19.603], [10.682, 3.002, 14.981], [5.228, 8.728, 19.522], [7.017, 2.198, 21.746], [10.504, 2.526, 19.609], [1.762, 2.145, 23.69], [7.104, 1.057, 18.112], [3.518, 3.441, 23.329], [1.746, 6.262, 19.97], [7.019, 3.448, 23.333], [1.966, 3.517, 19.582], [5.272, 9.839, 23.749], [3.581, 2.196, 19.712], [10.516, 7.441, 21.731], [3.563, 7.671, 19.582], [8.884, 1.042, 20.067], [3.615, 6.294, 17.916], [8.779, -0.012, 18.298], [10.291, 6.758, 15.849], [7.022, 10.168, 21.936], [8.775, 9.846, 23.747], [8.721, 5.076, 18.431], [3.522, 4.912, 21.937], [2.427, 3.533, 16.752], [6.855, 7.669, 19.696], [10.518, 10.167, 21.925], [6.984, 6.478, 18.089], [3.517, 2.191, 21.741], [10.494, 6.56, 18.025], [5.272, 0.782, 22.227], [10.522, 8.695, 23.315], [1.77, 0.779, 22.214], [10.511, 2.195, 21.735], [4.916, 3.571, 19.239], [5.16, 3.673, 13.156], [8.819, 6.344, 20.082], [8.77, 2.153, 23.698], [5.272, 6.03, 22.225], [3.299, 5.306, 14.075], [3.523, 8.693, 23.319], [7.032, 7.446, 21.74], [3.526, 7.439, 21.736], [3.524, 10.164, 21.928], [5.266, 4.591, 23.757], [3.522, 1.071, 18.068], [8.694, -0.0, 16.223], [1.771, 7.398, 23.684], [10.543, 9.272, 18.163], [1.786, 4.311, 14.891], [1.682, 5.042, 18.276], [8.782, 7.402, 23.697], [7.021, 4.918, 21.943], [1.698, 1.003, 20.016], [8.77, 0.786, 22.22], [1.771, 6.025, 22.218], [5.449, 5.13, 18.126], [5.265, 2.148, 23.702], [8.754, 3.554, 19.871], [5.277, 7.399, 23.695], [8.771, 4.596, 23.754], [10.521, 4.912, 21.933], [5.238, 6.185, 20.051], [7.027, 8.696, 23.325], [10.517, 3.442, 23.325], [1.773, 9.839, 23.74], [2.845, 2.526, 14.26], [8.559, 2.013, 11.336], [3.386, 1.826, 16.195], [4.45, 1.936, 13.158], [7.208, 0.441, 14.786], [5.291, 1.193, 20.204], [10.625, 5.455, 14.368], [6.93, 2.366, 19.524], [2.913, 7.626, 16.211], [8.328, 10.024, 13.369], [5.045, 1.32, 14.998], [3.557, 8.786, 14.799], [4.968, 6.874, 15.291], [8.922, 5.317, 16.357], [1.797, 0.62, 16.286], [3.144, 8.779, 17.674], [1.863, 8.819, 19.824], [10.351, 1.163, 15.668], [5.174, 4.973, 14.618], [1.776, 5.892, 16.279], [8.272, 2.222, 14.955], [4.981, 4.191, 16.277], [10.475, 4.015, 18.158], [10.69, 10.39, 14.22], [8.816, 4.152, 14.627]]}, "run_times": ["melt and quench of 2 cells with the learned potential PET-MAD, 64 runs (169 atoms): 3,575 to 5,745 s each on 4 vCPUs (AMD EPYC).", "r²SCAN relaxation, 128 runs (169 atoms): 101 to 1,097 s each on 16 vCPUs (AMD EPYC, Intel Xeon).", "HSE06 single point, 4 runs (169 atoms): 649 to 826 s each on 16 vCPUs (AMD EPYC, Intel Xeon)."]}